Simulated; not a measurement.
{"series": "Permittivity and gap: Ruddlesden–Popper Sr₂TiO₄ with n times 1 K for Sr and 1 Ta for Ti, in the lowest arrangement found, stress-free", "what_changes": "the share", "about": "These values are gathered from the members' own records, and the series may have further members that aren't given here. A pair of members is compared in the methods that have both. The methods disagree on it if two put it in opposite orders, each by more than any stated margin, and it's otherwise too close to tell if one is within that margin. Signs are counted likewise. A percentage is null where the mean size is within the margin. Agreement between methods doesn't show that they're right.", "quantities": [{"quantity": "1000 over the mean static permittivity", "methods_and_checks": [{"for": ["n = 0"], "about": "DFT in VASP at 0 K, in small ordered cells, from structures that the learned potential PET-MAD proposed. Each functional has its own relaxations. A ferroelectric cell's permittivity is that of one frozen domain. So a dopant or strain that makes it more polar can lower it here, and yet raise it at room temperature, by bringing the Curie point nearer. No such permittivity has a check against measurements. Of the checks against measurements that bear on such cells, r²SCAN+rVV10 passed 2 and missed 2, as the members' records say."}, {"for": ["n = 1 in 4 formula units, Sr₇KTi₃TaO₁₆", "n = 2 in 4 formula units, Sr₆K₂Ti₂Ta₂O₁₆"], "about": "DFT in VASP at 0 K, in small ordered cells, from structures that the learned potential PET-MAD proposed. Each functional has its own relaxations. A ferroelectric cell's permittivity is that of one frozen domain. So a dopant or strain that makes it more polar can lower it here, and yet raise it at room temperature, by bringing the Curie point nearer. No such permittivity has a check against measurements. Of the checks against measurements that bear on such cells, r²SCAN+rVV10 passed 2 and missed 3, as the members' records say. It missed the check of changes with doping and alloying. A doped cell is one arrangement in one shape of cell, either of which can decide the sign of a change."}], "members": [{"member": "n = 0", "r²SCAN+rVV10": 18.8, "PBEsol": 15.4, "LDA": 19.5}, {"member": "n = 1 in 4 formula units, Sr₇KTi₃TaO₁₆", "note": "As the cell repeats, its added K and Ta atoms form endless rows of sites under 4 Å apart. By formal charges, its ions' shifts give a polarisation in µC/cm² of 2.7 in r²SCAN+rVV10, 2.8 in PBEsol and 2.7 in the LDA. Its own record lists a doubt.", "r²SCAN+rVV10": 16.9, "PBEsol": 10.4, "LDA": 15.3}, {"member": "n = 2 in 4 formula units, Sr₆K₂Ti₂Ta₂O₁₆", "note": "As the cell repeats, its added K and Ta atoms form endless sheets of sites under 4 Å apart. By formal charges, its ions' shifts give a polarisation in µC/cm² of 3 in r²SCAN+rVV10, 4.7 in PBEsol and 3.3 in the LDA. Its own record lists a doubt.", "r²SCAN+rVV10": 9.9}]}, {"quantity": "the permittivity between fields of ±1 MV/cm along the most polarisable axis", "methods_and_checks": [{"for": ["n = 0"], "about": "DFT in VASP at 0 K, in small ordered cells, from structures that the learned potential PET-MAD proposed. Each functional has its own relaxations. Of the checks against measurements that bear on such cells, r²SCAN+rVV10 passed none and missed 1, as the members' records say."}, {"for": ["n = 1 in 4 formula units, Sr₇KTi₃TaO₁₆", "n = 2 in 4 formula units, Sr₆K₂Ti₂Ta₂O₁₆"], "about": "DFT in VASP at 0 K, in small ordered cells, from structures that the learned potential PET-MAD proposed. Each functional has its own relaxations. Of the checks against measurements that bear on such cells, r²SCAN+rVV10 passed none and missed 1, as the members' records say. A doped cell is one arrangement in one shape of cell, either of which can decide the sign of a change."}], "members": [{"member": "n = 0", "r²SCAN+rVV10": 67.4, "PBEsol": 82.1, "LDA": 65.8}, {"member": "n = 1 in 4 formula units, Sr₇KTi₃TaO₁₆", "note": "As the cell repeats, its added K and Ta atoms form endless rows of sites under 4 Å apart. Its own record lists a doubt.", "r²SCAN+rVV10": 72.6, "PBEsol": 96.6, "LDA": 78.4}, {"member": "n = 2 in 4 formula units, Sr₆K₂Ti₂Ta₂O₁₆", "note": "As the cell repeats, its added K and Ta atoms form endless sheets of sites under 4 Å apart. The field switches it in PBEsol. Its own record lists a doubt.", "r²SCAN+rVV10": 87.2}]}, {"quantity": "the gap, in eV", "methods_and_checks": [{"for": ["n = 0"], "about": "DFT in VASP at 0 K, in small ordered cells, from structures that the learned potential PET-MAD proposed. Each functional has its own relaxations, but for the hybrids and any G₀W₀, which are on the r²SCAN+rVV10 structures. Of the checks against measurements that bear on such cells, HSE06 passed 1 and missed none, as the members' records say."}, {"for": ["n = 1 in 4 formula units, Sr₇KTi₃TaO₁₆", "n = 2 in 4 formula units, Sr₆K₂Ti₂Ta₂O₁₆"], "about": "DFT in VASP at 0 K, in small ordered cells, from structures that the learned potential PET-MAD proposed. Each functional has its own relaxations, but for the hybrids and any G₀W₀, which are on the r²SCAN+rVV10 structures. Of the checks against measurements that bear on such cells, HSE06 passed 1 and missed none, as the members' records say. A doped cell is one arrangement in one shape of cell, either of which can decide the sign of a change."}], "members": [{"member": "n = 0", "r²SCAN+rVV10": 2.43, "PBEsol": 2.0, "LDA": 1.99, "HSE06": 3.55, "dielectric-dependent hybrid": 3.82, "G₀W₀": 4.24}, {"member": "n = 1 in 4 formula units, Sr₇KTi₃TaO₁₆", "note": "As the cell repeats, its added K and Ta atoms form endless rows of sites under 4 Å apart. Its own record lists a doubt.", "r²SCAN+rVV10": 2.34, "PBEsol": 1.89, "LDA": 1.86, "HSE06": 3.42, "dielectric-dependent hybrid": 3.78}, {"member": "n = 2 in 4 formula units, Sr₆K₂Ti₂Ta₂O₁₆", "note": "As the cell repeats, its added K and Ta atoms form endless sheets of sites under 4 Å apart. Its own record lists a doubt.", "r²SCAN+rVV10": 2.13, "PBEsol": 1.66, "LDA": 1.53, "HSE06": 3.09, "dielectric-dependent hybrid": 3.58}], "agreement": {"margin": 0.02, "all methods": {"on_each_member's_sign": {"agree": 3, "disagree": 0}, "on_each_pair's_order": {"agree": 3, "disagree": 0}}, "PBEsol against r²SCAN+rVV10": {"on_each_member's_sign": {"agree": 3, "disagree": 0}, "on_each_pair's_order": {"agree": 3, "disagree": 0}, "mean_difference": -0.45, "mean_absolute_difference_as_percent_of_the_mean_size": 19.6, "mean_absolute_difference_in_changes_between_members_as_percent_of_their_mean_size": 13.3}, "LDA against r²SCAN+rVV10": {"on_each_member's_sign": {"agree": 3, "disagree": 0}, "on_each_pair's_order": {"agree": 3, "disagree": 0}, "mean_difference": -0.507, "mean_absolute_difference_as_percent_of_the_mean_size": 22.0, "mean_absolute_difference_in_changes_between_members_as_percent_of_their_mean_size": 53.3}, "HSE06 against r²SCAN+rVV10": {"on_each_member's_sign": {"agree": 3, "disagree": 0}, "on_each_pair's_order": {"agree": 3, "disagree": 0}, "mean_difference": 1.05, "mean_absolute_difference_as_percent_of_the_mean_size": 45.8, "mean_absolute_difference_in_changes_between_members_as_percent_of_their_mean_size": 53.3}, "dielectric-dependent hybrid against r²SCAN+rVV10": {"on_each_member's_sign": {"agree": 3, "disagree": 0}, "on_each_pair's_order": {"agree": 3, "disagree": 0}, "mean_difference": 1.43, "mean_absolute_difference_as_percent_of_the_mean_size": 62.0, "mean_absolute_difference_in_changes_between_members_as_percent_of_their_mean_size": 20.0}}}]}